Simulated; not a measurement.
{"formula": "CaNbWO6", "space_group": "Pc", "property": "refractive index and optical absorption", "method": {"name": "r²SCAN+U by independent particles, moved to HSE06's gap, without excitons, local fields, phonons or spin–orbit coupling", "program": "dft", "known_error": "We have no test on magnets, and in our tests on 54 other crystals with direct gaps over 1.2 eV, it missed the refractive index measured below the gap by 3% on average."}, "notes": ["In a magnet one shift for all transitions is crude, and those within an ion's own shell, which colour many such crystals, are missing. If p, d or f levels of W form a band edge, spin–orbit coupling mixes them, which can brighten a weak or forbidden transition, though not one that parity forbids, and can shrink the spread between polarisations.", "Spin–orbit coupling, which is left out, may change the gap and this spectrum.", "The onsets share the error of HSE06's gap. In our one test on a magnet of a 4d or 5d metal HSE06's gap was about 2 eV wider than the measured one, and in 44 magnetic insulators of 3d metals it missed by 0.7 eV on average.", "Coordinates of k are in the reciprocal axes of the conventional cell.", "The remaining notes are on the crystal's structure and ground state.", "The gap in r²SCAN+U may be too narrow, but a U on Mo or W can also open a gap in a crystal that is really a metal.", "The magnetic orders were compared without spin–orbit coupling, which is strong on W, and can change which is lowest.", "r²SCAN+U can choose the wrong magnetic order, or give one to a crystal that really has none.", "A U can give moments to a compound with one d electron that really has none, as it does the metal SrVO₃, and VO₂, whose ions really pair.", "With a U, an order of the d orbitals can distort a crystal far more than it really does."], "caution": "Some of these results are doubtful; see the notes after them.", "values": {"refractive_index_at_long_wavelengths": 2.49, "electronic_permittivity": 6.18, "refractive_index_at_589_nm": 2.25, "refractive_index_at_589_nm_by_polarisation": {"at 54° from a": 2.09, "along b": 2.19, "at 28° from c": 2.46}, "birefringence_at_long_wavelengths": 0.092, "birefringence_at_589_nm": 0.37, "abbe_number": null, "onset_of_direct_absorption_at_1_per_μm_eV": 1.33, "onset_above_band_gap_eV": 0.41, "onset_of_direct_absorption_at_10_per_μm_eV": 1.65, "direct_absorption_at_589_nm_per_μm": 14, "efficiency_of_an_ideal_solar_cell_0.5_μm_thick_by_direct_absorption_percent": 20.3}, "structure": {"cell": {"a": 4.866, "b": 4.89, "c": 10.587, "beta": 115.78}, "sites": [["Ca", "2a", 0, 0.248, 0], ["Nb", "2a", 0.3112, 0.2343, 0.3287], ["W", "2a", 0.6708, 0.2702, 0.6697], ["O", "2a", 0.0215, 0.4701, 0.812], ["O", "2a", 0.3228, 0.0798, 0.4997], ["O", "2a", 0.4066, 0.4467, 0.1923], ["O", "2a", 0.5977, 0.0579, 0.8026], ["O", "2a", 0.691, 0.4154, 0.5085], ["O", "2a", 0.9877, 0.0305, 0.1923]], "relaxed_in": "r²SCAN+U (U = 3 eV on W)", "starting_structure": "a calculated one from the Alexandria database"}, "ground_state": {"method": "r²SCAN+U", "program": "dft", "energy_above_hull_meV_per_atom": 100, "magnetic_order": "antiferromagnetic"}, "notes_on_the_results": {"notes": ["Every transition is moved down by 0.13 eV, which makes the least direct gap 1.31 eV, as in HSE06. The band gap in HSE06 is 0.93 eV, and without phonons nothing is absorbed between the two.", "The transition across r²SCAN+U's least direct gap, at a point near k = (0.3, 0.35, −0.18), is weak: its Kane energy 2|p|²/m is 0.05 eV, as a mean over polarisations. No transition at that point up to 3.0 eV higher has a mean Kane energy of 1 eV.", "Some polarisation reaches 1 per μm at 1.32 eV, and at 1.50 eV all of them do, a spread of 0.18 eV. The first polarisation lies at 9° from a and the last nearly perpendicular to the ab plane, 85° apart.", "Up to 8 eV, the mean ε₂, smoothed by 0.1 eV, has peaks of 3.4 at 1.8 eV and 6.2 at 5.1 eV.", "Light of 589 nm lies above the direct gap, so the index there is the real part of a complex one, which we haven't tested and which can change fast with the wavelength. The mean index doesn't rise from 656 nm to 486, where it is 2.52 and 2.26, so it has no Abbe number.", "Sunlight (AM1.5G) offers 51.9 mA/cm² above the band gap of 0.93 eV, of which a film 500 nm thick on a mirror, with no reflection at its front, absorbs 35.1 by direct transitions. With only the radiative loss of a perfect absorber with that gap, a film's efficiency would be 20.3%. With so indirect a gap a real film also absorbs with a phonon's help, as silicon does, and could be far more efficient.", "HSE06 can hold up moments and open a false gap in a compound of a 4d or 5d metal that is really a metal, as many ruthenates and molybdates are.", "The remaining notes are on the crystal's structure and ground state.", "The crystal's relaxation began in space group P4_2nm with 18 atoms in the primitive cell, and didn't keep that symmetry.", "Against the structure on which the magnetic orders were first compared, the lowest one's relaxation strains the crystal by up to 1.6% and shifts atoms by up to 0.12 Å."]}, "run_times": {"this_property": ["HSE06 single point with band energies, 2 runs (18 atoms, 36 k-points, spin-polarised): 84 s (bands at 7 k-points) and 94 s (bands at 8 k-points) on 16 vCPUs (AMD EPYC).", "PBEsol+U single point, 2 runs (18 atoms, 12 k-points, spin-polarised): 11 to 14 s each on 4 vCPUs (AMD EPYC).", "PBEsol+U search for the lowest filling of the orbitals (18 atoms, 12 k-points, spin-polarised, light settings): 52 s on 4 vCPUs (AMD EPYC).", "r²SCAN+U single point with independent-particle optics (18 atoms, 160 k-points, 154 bands, k·p interpolation between the k-points, spin-polarised): 2.2 min on 16 vCPUs (AMD EPYC).", "r²SCAN+U single point with independent-particle optics (18 atoms, 160 k-points, 1 k-point for the optics, 53 empty bands, spin-polarised): 2.0 min on 16 vCPUs (AMD EPYC).", "Together these used 2.0 vCPU-hours."]}}